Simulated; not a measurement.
{"fragment": "SiH2", "formula": "SiH2", "face": "Mo₃Si(110)", "about": "Part of a network of reactions for the thermal atomic layer deposition of Mo3Si on itself. The slab was cut from the crystal at rev-vdW-DF2's lattice (a = 4.891 Å), and is 6.7 Å thick, with its lowest 44% of atoms held and Si outermost. In rev-vdW-DF2 it had the lowest surface energy of 15 endings of 5 low-index faces that aren't polar, each in its smallest cell, at chemical potentials midway between those of the film's equilibria with its two neighbouring solids. In rev-vdW-DF2's tests of this slab with Cl, CO and an adatom, a finer k-mesh than the energies' moved an energy of adsorption by up to 0.008 eV (0.5%), a wider cell (where the site was the same) by 0.005 eV (0.3%), and more held layers by 0.05 eV (3.1%), where the percentages are of those energies' mean size.", "method": "Plane-wave PAW DFT. rev-vdW-DF2 made the structures and vibrations, from starts that learned potentials proposed, and r²SCAN+rVV10, optB88-vdW and RPBE are single points on those structures. optB88-vdW is close kin to rev-vdW-DF2, so their agreement shows little, and RPBE has no dispersion, so it binds large fragments too weakly. A star marks what is adsorbed. Each fragment is alone in its cell on a clean face, where a film that grows is crowded and rough. Energies are electronic, with no zero-point energy unless they say so. The slab is Mo48Si24, with its lowest 32 atoms held, in a cell of 1.35 nm² by 22.5 Å, with a dipole correction. Its k-mesh is 2×2 shifted for structures and 3×3 shifted for energies, which are extrapolated from a Gaussian smearing of 0.2 eV. Each energy had a search for lower electronic states. rev-vdW-DF2's also tested for a magnet, and the other methods have spin only where it found one. Free molecules and solids were relaxed in rev-vdW-DF2 too, in cells and meshes of their own, and each method has one cutoff for them and the slab. Atoms count as bonded within 1.22 times the sum of their covalent radii plus 0.1 Å, and hollows of different stacking aren't told apart. Wavenumbers are with the slab held still, so by the reduced mass the stretch of a bond to one of its atoms is too low, by up to about half where that atom is much the lighter.", "search": "The learned potential PET-MAD relaxed 32 starts, which were made by docking it at random sites. It then tried 16 changes to the lowest. Another learned potential relaxed 96 more starts. DFT relaxed 3 of the proposed structures.", "known_errors": ["Against 9 binding energies of H, O and small molecules on Ru, Rh and Ir, derived from measurements, the mean absolute error was 0.33 eV (29% of the mean size) in rev-vdW-DF2, 0.49 (43%) in r²SCAN+rVV10, 0.33 (29%) in optB88-vdW and 0.29 (25%) in RPBE. In rev-vdW-DF2, all of them were too strong. RPBE's error is mostly that of NH₃ and two alkanes, which it binds too weakly or not at all. In rev-vdW-DF2, 7 differences between them of over 0.2 eV (0.61 on average) were 25% off, and 100% had the right sign. So rev-vdW-DF2 missed our pass mark (0.2 eV and 25%, with differences under 50% off and 85% right in sign). Trends between faces are barely tested. No measured case had a halogen, a precursor or a large ligand, or was on Mo or a compound.", "A random 75 early fragments were searched again, about three times as hard and from another seed. In rev-vdW-DF2 that found a state over 0.1 eV lower (3% of a mean formation energy) in 6 of them, by at most 0.8 eV. The larger ones among them had had about 50 to 65 starts on PET-MAD, where later ones have 112."], "first_starts_that_became_something_else_on_PET-MAD": {"SiH* + H*": 4, "2 H* + Si*": 1}, "formation_energy_eV": {"reaction": "SiH4(g) → SiH2* + H2(g)", "rev-vdW-DF2": -1.0, "r²SCAN+rVV10": -1.04, "optB88-vdW": -0.86, "RPBE": -0.6, "range": "0.44 eV, 50% of their mean size (0.18 eV without RPBE)", "signs": "agree"}, "in_rev-vdW-DF2": {"bonded": "Si to 2 Mo and 2 Si; H to 1 Mo", "bonds_to_the_slab_Å": {"Si1–Si(s)": [2.36, 2.86], "Si1–Mo(s)": [2.46, 2.61], "H3–Mo(s)": [1.84]}, "own_bonds_Å": {"Si1–H2": 1.5, "Si1–H3": 1.7}, "bader_charge_e": -0.19, "bader_charges_e": {"Si1": 0.95, "H2": -0.6, "H3": -0.54}, "work_function_eV": {"clean": 4.7, "with_it": 4.61}, "d_band_centre_of_the_bonded_atoms_when_clean_eV": -0.28, "largest_move_of_a_slab_atom_Å": 0.16, "wavenumbers_cm-1": "153 219 335 425 565 609 1152 1497 2125", "poses_and_their_eV_above_it_on_the_structures_mesh": [["Si to 2 Mo and 2 Si; H to 1 Mo", 0.0], ["Si to 1 Mo and 1 Si", 0.34]], "structure_Å": "Si1 0.00 0.00 1.45; H2 -0.14 -0.09 2.93; H3 0.87 -1.46 1.36; Mo(s) 0.78 -1.59 -0.47; Mo(s) 0.00 1.48 -0.52; Si(s) -1.72 -0.76 0.02; Si(s) 2.38 0.60 -0.01"}, "run_times": ["a search for a fragment's poses with the learned potential PET-MAD (75 atoms): 143 s on 16 vCPUs (AMD EPYC).", "relaxations with a learned potential, and not DFT (75 atoms): 10 s on one shared H100.", "rev-vdW-DF2 relaxation of a slab, 4 runs (72 to 75 atoms): 31 to 121 s each on 16 vCPUs (AMD EPYC).", "rev-vdW-DF2 single point on a slab, with a search for lower electronic states, 3 runs (72 to 75 atoms): 19 to 310 s each on 16 vCPUs (AMD EPYC).", "r²SCAN+rVV10 single point on a slab, with a search for lower electronic states, 2 runs (72 to 75 atoms): 95 to 163 s each on 16 vCPUs (AMD EPYC).", "optB88-vdW single point on a slab, with a search for lower electronic states, 2 runs (72 to 75 atoms): 30 to 59 s each on 16 vCPUs (AMD EPYC).", "RPBE single point on a slab, with a search for lower electronic states, 2 runs (72 to 75 atoms): 39 to 47 s each on 16 vCPUs (AMD EPYC).", "rev-vdW-DF2 force constants of an adsorbate by finite differences in the DFT code (75 atoms): 342 s on 16 vCPUs (AMD EPYC)."]}